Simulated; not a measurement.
{"formula": "Sr3TeO6", "space_group": "P2_1/c", "property": "relaxed structure and formation energy", "method": {"name": "r²SCAN", "program": "dft", "known_error": "On oxides and halides in our tests, it missed measured formation enthalpies by 0.07 eV per atom and volumes by 1% on average. Its competing phases and elements may have used one too. Put on one zero, their energies agreed within 0.13 meV per atom in nine of ten, but about one magnetic run in fifty ended in another state."}, "notes": ["A learned potential took the relaxation's first steps, and DFT finished it. No distortion of lower symmetry was looked for, except any that an order of spins or orbitals brings, so the crystal may be unstable against one.", "The values with spin–orbit coupling rest on a further run, with no atom moved. All the others leave it out.", "The hull is built from a list of measured and predicted phases of these elements, in the same method. Most of those were relaxed by a learned potential and then loosely by DFT, which in a few left the potential's cell as it was.", "A label such as Sr1 counts that element's sites, in the structure's order.", "The formation energy is relative to fcc Sr (ferromagnetic in r²SCAN, unlike the real metal; the moments lower that metal by about 8 meV per Sr atom), trigonal Te and O₂ molecules.", "The relaxed crystal is itself among the listed phases, one from the Materials Project.", "The gap in r²SCAN is typically 20 to 30% too narrow, by our tests."], "structure": {"cell": {"a": 5.866, "b": 6.054, "c": 10.222, "beta": 124.85}, "sites": [["Sr", "2a", 0, 0, 0], ["Sr", "4e", 0.2605, 0.047, 0.7476], ["Te", "2d", 0.5, 0, 0.5], ["O", "4e", 0.185, 0.0423, 0.2816], ["O", "4e", 0.2768, 0.6779, 0.0433], ["O", "4e", 0.3895, 0.2374, 0.0602]], "relaxed_in": "r²SCAN", "before_relaxation": {"source": "a calculated one from the Materials Project", "space_group": "P2_1/c", "cell": {"a": 5.864, "b": 6.063, "c": 10.223, "beta": 124.87}, "sites": [["Sr", "2a", 0, 0, 0], ["Sr", "4e", 0.2601, 0.0467, 0.7471], ["Te", "2d", 0.5, 0, 0.5], ["O", "4e", 0.1857, 0.0438, 0.2821], ["O", "4e", 0.276, 0.6777, 0.0422], ["O", "4e", 0.3903, 0.2389, 0.0611]]}}, "values": {"formation_energy_eV_per_atom": -2.552, "energy_above_hull_meV_per_atom": 6, "cohesive_energy_eV_per_atom": 5.02, "band_gap_eV": 4.08, "gap_is_direct": false, "least_direct_gap_eV": 4.24, "density_g_per_cm3": 5.42, "volume_Å3_per_atom": 14.9, "magnetic_order": "none", "formation_energy_with_spin_orbit_eV_per_atom": -2.545, "band_gap_with_spin_orbit_eV": 4.08, "least_direct_gap_with_spin_orbit_eV": 4.25, "dimensions_of_bonding": 3, "is_polar": false, "nearest_neighbours_Å": {"Te–O": 1.93, "Sr–O": 2.41}, "neighbours": {"Sr1": "6 O (2 at 2.41, 2 at 2.44 and 2 at 2.46 Å) [SrO₆ octahedron, angles 85 to 95°]", "Sr2": "8 O at 2.51 to 3.06 Å [1 more O at 3.47 Å]", "Te": "6 O (2 at 1.93 and 4 at 1.94 Å) [TeO₆ octahedron]", "O1": "1 Te at 1.94 Å and 3 Sr (1 at 2.44, 1 at 2.51 and 1 at 2.58 Å)", "O2": "1 Te at 1.93 Å and 4 Sr at 2.41 to 2.95 Å", "O3": "1 Te at 1.94 Å and 4 Sr at 2.46 to 3.06 Å"}, "shortest_distances_of_other_pairs_Å": {"Sr–Sr": 3.44}, "lowest_mixture_of_other_formulas": [{"formula": "Sr3Te2O9", "space_group": "P6_3/mmc", "share_of_atoms": 0.7, "formation_energy_eV_per_atom": -2.113, "structure_is_by_analogy": true}, {"formula": "SrO", "space_group": "Fm-3m", "share_of_atoms": 0.3, "formation_energy_eV_per_atom": -2.976, "structure_is_from": "the Materials Project"}], "energy_above_that_mixture_meV_per_atom": -180}, "measured": ["Measured on Sr3TeO6 (P-1): volume 14.36 Å³/atom (296 K, diffraction)."], "notes_on_the_results": {"notes": ["Through its 6 O, Sr1 shares faces with 2 Sr, edges with 4 Sr, and corners with 2 Sr (Sr–O–Sr 104°) and 6 Te. Through its 8 O, Sr2 shares faces with 1 Sr and 1 Te, edges with 6 Sr and 2 Te, and corners with 7 Sr and 1 Te. Through its 6 O, Te shares faces with 2 Sr, edges with 4 Sr, and corners with 8 Sr.", "The crystal lies 6 meV per atom above another structure of this formula, a measured one (COD 8104520) in space group P-1. That structure has a formation energy of −2.558 eV per atom and 14.5 Å³ per atom, and is listed with 80 atoms in its primitive cell. On its own mesh of k-points, that structure's gap is 4.1 eV in r²SCAN.", "No moments survive from a start with parallel spins.", "The band gap is indirect, from the zone-boundary point k = (0, 0.5, 0.5) to Γ. The least direct gap lies at Γ. Here k is in the reciprocal axes of the conventional cell."]}, "run_times": {"relaxation_and_ground_state": ["The learned potential PET-MAD, first guess at the structure, which DFT may not use (20 atoms): 13 s on 4 vCPUs (Intel Xeon).", "r²SCAN single point, 3 runs (20 atoms): from 6 s (24 k-points) to 20 s (140 k-points) on 4 vCPUs, summing to 45 s.", "r²SCAN relaxation (20 atoms, 36 k-points, 5 steps): 19 s on 4 vCPUs (Intel Xeon 6975P-C).", "r²SCAN single point with band energies, 2 runs (20 atoms, 36 k-points): 10 s (bands at 19 k-points) and 63 s (bands at 97 k-points) on 4 vCPUs.", "r²SCAN+SOC single point with band energies (20 atoms, 24 k-points, bands at 12 k-points): 11 s on 16 vCPUs (AMD EPYC).", "Together these used 13 vCPU-minutes."]}}